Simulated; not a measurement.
{"series": "A molecule breaks one of its bonds on a bare surface (the surface: bare amorphous HfO₂)", "what_changes": "the etchant", "about": "These values are gathered from the members' own records, and the series may have further members that aren't given here. A pair of members is compared in the methods that have both. The methods disagree on it if two put it in opposite orders, each by more than any stated margin, and it's otherwise too close to tell if one is within that margin. Signs are counted likewise. A percentage is null where the mean size is within the margin. Agreement between methods doesn't show that they're right.", "quantities": [{"quantity": "the barrier from the lowest earlier minimum on the surface to the saddle, in eV", "methods_and_checks": ["Plane-wave PAW DFT on slabs in the DFT code, with no zero-point terms. A learned potential proposed the structures, r²SCAN+rVV10 converged them, and any other method is a single point on those. This sort of step hasn't been checked against measurements. Where 17 saddles from the same search were set against experiments, mostly for small molecules on silicon and metals, r²SCAN+rVV10's energy from the gas was off by 0.38 eV on average (70% of their mean size), and too low in 16. RPBE has no dispersion term, so can put a state that dispersion binds, as it does a large adsorbed molecule, far too high. The methods' agreement is therefore also counted without it."], "members": [{"member": "Br₂", "note": "Its own record lists a doubt.", "r²SCAN+rVV10": 0.16, "HSE06-D3(BJ)": 0.07, "rev-vdW-DF2": 0.25, "RPBE": 0.27, "ωB97M-V": -0.13}, {"member": "CCl₄", "note": "Its own record lists a doubt. Its path leads to CCl₃ (near the surface, with no covalent bond to it) + Cl (on 1 Hf), in a form 2.98 eV above the lowest product found in r²SCAN+rVV10. The barrier to that one wasn't calculated.", "r²SCAN+rVV10": 0.49, "HSE06-D3(BJ)": 0.72, "rev-vdW-DF2": 0.45, "RPBE": 0.38}, {"member": "CF₃I", "note": "Its own record lists a doubt. Its path leads to CF₃ (on 1 Hf and 1 O) + I (on 1 Hf), in a form 0.99 eV above the lowest product found in r²SCAN+rVV10. The barrier to that one wasn't calculated.", "r²SCAN+rVV10": 1.74, "HSE06-D3(BJ)": 2.0, "rev-vdW-DF2": 1.7, "RPBE": 1.9, "ωB97M-V": 2.1}, {"member": "CF₄", "note": "Its own record lists a doubt. Its path leads to CF₃ (on 1 O) + F (on 1 Hf), in a form 0.80 eV above the lowest product found in r²SCAN+rVV10. The barrier to that one wasn't calculated.", "r²SCAN+rVV10": 1.66, "HSE06-D3(BJ)": 1.92, "rev-vdW-DF2": 1.51, "RPBE": 1.63, "ωB97M-V": 1.87}, {"member": "CHF₃", "note": "Its own record lists a doubt. At its highest saddle the molecule is also losing an H, so that isn't the saddle of the named bond's plain splitting. Its path leads to CF₂ (near the surface, with no covalent bond to it) + F (on 1 Hf) + H (on 1 O), in a form 2.51 eV above the lowest product found in r²SCAN+rVV10. The barrier to that one wasn't calculated.", "r²SCAN+rVV10": 0.56, "HSE06-D3(BJ)": 0.64, "rev-vdW-DF2": 0.53, "RPBE": 0.6, "ωB97M-V": 0.62}, {"member": "CH₂F₂", "note": "Its own record lists a doubt.", "r²SCAN+rVV10": 0.67, "HSE06-D3(BJ)": 0.82, "rev-vdW-DF2": 0.65, "RPBE": 0.89, "ωB97M-V": 0.79}, {"member": "CH₃Cl", "note": "Its own record lists a doubt. At the saddle O82–C94 is 2.10 Å and the angle O82–C94–Cl98 is 154°, so O82 attacks from behind the bond. ", "r²SCAN+rVV10": 0.87, "HSE06-D3(BJ)": 1.01, "rev-vdW-DF2": 0.9, "RPBE": 1.18, "ωB97M-V": 1.01}, {"member": "CH₃F", "note": "Its own record lists a doubt. At the saddle O82–C94 is 2.16 Å and the angle O82–C94–F98 is 148°, so O82 attacks from behind the bond. ", "r²SCAN+rVV10": 0.79, "HSE06-D3(BJ)": 0.95, "rev-vdW-DF2": 0.79, "RPBE": 1.08, "ωB97M-V": 0.92}, {"member": "COF₂", "note": "A path with no barrier was found."}, {"member": "ClF₃", "note": "A path with no barrier was found."}, {"member": "Cl₂", "note": "Its own record lists a doubt.", "r²SCAN+rVV10": 0.05, "HSE06-D3(BJ)": 0.08, "rev-vdW-DF2": 0.09, "RPBE": 0.23, "ωB97M-V": -0.01}, {"member": "F₂", "note": "A path with no barrier was found."}, {"member": "NF₃", "note": "Its own record lists a doubt.", "r²SCAN+rVV10": 0.05, "HSE06-D3(BJ)": 0.36, "rev-vdW-DF2": 0.0, "RPBE": 0.09, "ωB97M-V": 0.33}, {"member": "PF₃", "note": "Its own record lists a doubt. DFT also followed a path whose top lies 0.41 eV lower. It was passed over for a side reaction or for its product, so there may be an easier way. Its path leads to F (on 1 Hf) + PF₂ (on 1 O), in a form 0.90 eV above the lowest product found in r²SCAN+rVV10. The barrier to that one wasn't calculated.", "r²SCAN+rVV10": 0.11, "HSE06-D3(BJ)": 0.17, "rev-vdW-DF2": 0.16, "RPBE": 0.35, "ωB97M-V": 0.14}, {"member": "SF₄", "note": "A path with no barrier was found."}, {"member": "SF₆", "note": "Its own record lists a doubt. Its path leads to F (on 1 Hf) + SF₅ (on 1 Hf and 1 O), in a form 0.97 eV above the lowest product found in r²SCAN+rVV10. The barrier to that one wasn't calculated.", "r²SCAN+rVV10": 1.41, "HSE06-D3(BJ)": 1.7, "rev-vdW-DF2": 1.03, "RPBE": 0.63}, {"member": "SOCl₂", "note": "Its own record lists a doubt. Its path leads to Cl (on 1 Hf) + SOCl (on 1 Hf and 1 O), in a form 0.87 eV above the lowest product found in r²SCAN+rVV10. The barrier to that one wasn't calculated.", "r²SCAN+rVV10": 0.32, "HSE06-D3(BJ)": 0.39, "rev-vdW-DF2": 0.37, "RPBE": 0.49, "ωB97M-V": 0.45}], "agreement": {"margin": 0.03, "all methods but RPBE": {"on_each_member's_sign": {"agree": 10, "disagree": 1, "too_close_to_tell": 2}, "on_each_pair's_order": {"agree": 71, "disagree": 6, "too_close_to_tell": 1}}, "all methods": {"on_each_member's_sign": {"agree": 10, "disagree": 1, "too_close_to_tell": 2}, "on_each_pair's_order": {"agree": 65, "disagree": 10, "too_close_to_tell": 3}}, "HSE06-D3(BJ) against r²SCAN+rVV10": {"on_each_member's_sign": {"agree": 13, "disagree": 0}, "on_each_pair's_order": {"agree": 71, "disagree": 4, "too_close_to_tell": 3}, "mean_difference": 0.15, "mean_absolute_difference_as_percent_of_the_mean_size": 24.0, "mean_absolute_difference_in_changes_between_members_as_percent_of_their_mean_size": 20.2}, "rev-vdW-DF2 against r²SCAN+rVV10": {"on_each_member's_sign": {"agree": 12, "disagree": 0, "too_close_to_tell": 1}, "on_each_pair's_order": {"agree": 77, "disagree": 0, "too_close_to_tell": 1}, "mean_difference": -0.0346, "mean_absolute_difference_as_percent_of_the_mean_size": 10.9, "mean_absolute_difference_in_changes_between_members_as_percent_of_their_mean_size": 17.4}, "ωB97M-V against r²SCAN+rVV10": {"on_each_member's_sign": {"agree": 9, "disagree": 1, "too_close_to_tell": 1}, "on_each_pair's_order": {"agree": 50, "disagree": 4, "too_close_to_tell": 1}, "mean_difference": 0.101, "mean_absolute_difference_as_percent_of_the_mean_size": 25.9, "mean_absolute_difference_in_changes_between_members_as_percent_of_their_mean_size": 28.3}, "RPBE against r²SCAN+rVV10": {"on_each_member's_sign": {"agree": 13, "disagree": 0}, "on_each_pair's_order": {"agree": 70, "disagree": 5, "too_close_to_tell": 3}, "mean_difference": 0.0646, "mean_absolute_difference_as_percent_of_the_mean_size": 30.2, "mean_absolute_difference_in_changes_between_members_as_percent_of_their_mean_size": 39.4}}}, {"quantity": "the largest rise on the whole way from the reactants to the products, any desorption included, in eV", "methods_and_checks": ["Plane-wave PAW DFT on slabs in the DFT code, with no zero-point terms. A learned potential proposed the structures, r²SCAN+rVV10 converged them, and any other method is a single point on those. This sort of step hasn't been checked against measurements. Where 17 saddles from the same search were set against experiments, mostly for small molecules on silicon and metals, r²SCAN+rVV10's energy from the gas was off by 0.38 eV on average (70% of their mean size), and too low in 16. RPBE has no dispersion term, so can put a state that dispersion binds, as it does a large adsorbed molecule, far too high. The methods' agreement is therefore also counted without it."], "members": [{"member": "Br₂", "note": "Its own record lists a doubt.", "r²SCAN+rVV10": 0.16, "HSE06-D3(BJ)": 0.07, "rev-vdW-DF2": 0.25, "RPBE": 0.29, "ωB97M-V": 0.0}, {"member": "CCl₄", "note": "Its own record lists a doubt. Its path leads to CCl₃ (near the surface, with no covalent bond to it) + Cl (on 1 Hf), in a form 2.98 eV above the lowest product found in r²SCAN+rVV10. The barrier to that one wasn't calculated.", "r²SCAN+rVV10": 0.49, "HSE06-D3(BJ)": 0.72, "rev-vdW-DF2": 0.45, "RPBE": 0.67}, {"member": "CF₃I", "note": "Its own record lists a doubt. Its path leads to CF₃ (on 1 Hf and 1 O) + I (on 1 Hf), in a form 0.99 eV above the lowest product found in r²SCAN+rVV10. The barrier to that one wasn't calculated.", "r²SCAN+rVV10": 1.74, "HSE06-D3(BJ)": 2.0, "rev-vdW-DF2": 1.7, "RPBE": 1.9, "ωB97M-V": 2.1}, {"member": "CF₄", "note": "Its own record lists a doubt. Its path leads to CF₃ (on 1 O) + F (on 1 Hf), in a form 0.80 eV above the lowest product found in r²SCAN+rVV10. The barrier to that one wasn't calculated.", "r²SCAN+rVV10": 1.66, "HSE06-D3(BJ)": 1.92, "rev-vdW-DF2": 1.51, "RPBE": 1.9, "ωB97M-V": 1.87}, {"member": "CHF₃", "note": "Its own record lists a doubt. At its highest saddle the molecule is also losing an H, so that isn't the saddle of the named bond's plain splitting. Its path leads to CF₂ (near the surface, with no covalent bond to it) + F (on 1 Hf) + H (on 1 O), in a form 2.51 eV above the lowest product found in r²SCAN+rVV10. The barrier to that one wasn't calculated.", "r²SCAN+rVV10": 0.56, "HSE06-D3(BJ)": 0.64, "rev-vdW-DF2": 0.53, "RPBE": 0.6, "ωB97M-V": 0.62}, {"member": "CH₂F₂", "note": "Its own record lists a doubt.", "r²SCAN+rVV10": 0.67, "HSE06-D3(BJ)": 0.82, "rev-vdW-DF2": 0.65, "RPBE": 0.89, "ωB97M-V": 0.79}, {"member": "CH₃Cl", "note": "Its own record lists a doubt. At the saddle O82–C94 is 2.10 Å and the angle O82–C94–Cl98 is 154°, so O82 attacks from behind the bond. ", "r²SCAN+rVV10": 0.87, "HSE06-D3(BJ)": 1.01, "rev-vdW-DF2": 0.9, "RPBE": 1.18, "ωB97M-V": 1.01}, {"member": "CH₃F", "note": "Its own record lists a doubt. At the saddle O82–C94 is 2.16 Å and the angle O82–C94–F98 is 148°, so O82 attacks from behind the bond. ", "r²SCAN+rVV10": 0.79, "HSE06-D3(BJ)": 0.95, "rev-vdW-DF2": 0.79, "RPBE": 1.08, "ωB97M-V": 0.92}, {"member": "COF₂", "note": "A path with no barrier was found. The rise from the adsorbed complex is unknown."}, {"member": "ClF₃", "note": "No saddle was found. Its own record lists a doubt.", "r²SCAN+rVV10": 0.0}, {"member": "Cl₂", "note": "Its own record lists a doubt.", "r²SCAN+rVV10": 0.05, "HSE06-D3(BJ)": 0.08, "rev-vdW-DF2": 0.09, "RPBE": 0.23, "ωB97M-V": -0.01}, {"member": "F₂", "note": "No saddle was found. Its own record lists a doubt.", "r²SCAN+rVV10": 0.0}, {"member": "NF₃", "note": "Its own record lists a doubt.", "r²SCAN+rVV10": 0.05, "HSE06-D3(BJ)": 0.36, "rev-vdW-DF2": 0.0, "RPBE": 0.24, "ωB97M-V": 0.33}, {"member": "PF₃", "note": "Its own record lists a doubt. Its path leads to F (on 1 Hf) + PF₂ (on 1 O), in a form 0.90 eV above the lowest product found in r²SCAN+rVV10. The barrier to that one wasn't calculated.", "r²SCAN+rVV10": 0.11, "HSE06-D3(BJ)": 0.17, "rev-vdW-DF2": 0.16, "RPBE": 0.35, "ωB97M-V": 0.14}, {"member": "SF₄", "note": "No saddle was found. Its own record lists a doubt.", "r²SCAN+rVV10": 0.0}, {"member": "SF₆", "note": "Its own record lists a doubt. Its path leads to F (on 1 Hf) + SF₅ (on 1 Hf and 1 O), in a form 0.97 eV above the lowest product found in r²SCAN+rVV10. The barrier to that one wasn't calculated.", "r²SCAN+rVV10": 1.41, "HSE06-D3(BJ)": 1.7, "rev-vdW-DF2": 1.03, "RPBE": 0.99}, {"member": "SOCl₂", "note": "Its own record lists a doubt. Its path leads to Cl (on 1 Hf) + SOCl (on 1 Hf and 1 O), in a form 0.87 eV above the lowest product found in r²SCAN+rVV10. The barrier to that one wasn't calculated.", "r²SCAN+rVV10": 0.32, "HSE06-D3(BJ)": 0.39, "rev-vdW-DF2": 0.37, "RPBE": 0.49, "ωB97M-V": 0.45}], "agreement": {"margin": 0.03, "all methods but RPBE": {"on_each_member's_sign": {"agree": 10, "disagree": 0, "too_close_to_tell": 3}, "on_each_pair's_order": {"agree": 71, "disagree": 5, "too_close_to_tell": 2}}, "all methods": {"on_each_member's_sign": {"agree": 10, "disagree": 0, "too_close_to_tell": 3}, "on_each_pair's_order": {"agree": 68, "disagree": 7, "too_close_to_tell": 3}}, "HSE06-D3(BJ) against r²SCAN+rVV10": {"on_each_member's_sign": {"agree": 13, "disagree": 0}, "on_each_pair's_order": {"agree": 71, "disagree": 4, "too_close_to_tell": 3}, "mean_difference": 0.15, "mean_absolute_difference_as_percent_of_the_mean_size": 24.0, "mean_absolute_difference_in_changes_between_members_as_percent_of_their_mean_size": 20.2}, "rev-vdW-DF2 against r²SCAN+rVV10": {"on_each_member's_sign": {"agree": 12, "disagree": 0, "too_close_to_tell": 1}, "on_each_pair's_order": {"agree": 77, "disagree": 0, "too_close_to_tell": 1}, "mean_difference": -0.0346, "mean_absolute_difference_as_percent_of_the_mean_size": 10.9, "mean_absolute_difference_in_changes_between_members_as_percent_of_their_mean_size": 17.4}, "ωB97M-V against r²SCAN+rVV10": {"on_each_member's_sign": {"agree": 9, "disagree": 0, "too_close_to_tell": 2}, "on_each_pair's_order": {"agree": 50, "disagree": 3, "too_close_to_tell": 2}, "mean_difference": 0.113, "mean_absolute_difference_as_percent_of_the_mean_size": 24.1, "mean_absolute_difference_in_changes_between_members_as_percent_of_their_mean_size": 24.9}, "RPBE against r²SCAN+rVV10": {"on_each_member's_sign": {"agree": 13, "disagree": 0}, "on_each_pair's_order": {"agree": 72, "disagree": 4, "too_close_to_tell": 2}, "mean_difference": 0.148, "mean_absolute_difference_as_percent_of_the_mean_size": 31.2, "mean_absolute_difference_in_changes_between_members_as_percent_of_their_mean_size": 24.1}}}, {"quantity": "the saddle's energy from the gas, in eV", "methods_and_checks": ["Plane-wave PAW DFT on slabs in the DFT code, with no zero-point terms. A learned potential proposed the structures, r²SCAN+rVV10 converged them, and any other method is a single point on those. This sort of step hasn't been checked against measurements. Where 17 saddles from the same search were set against experiments, mostly for small molecules on silicon and metals, r²SCAN+rVV10's energy from the gas was off by 0.38 eV on average (70% of their mean size), and too low in 16. RPBE has no dispersion term, so can put a state that dispersion binds, as it does a large adsorbed molecule, far too high. The methods' agreement is therefore also counted without it."], "members": [{"member": "Br₂", "note": "Its own record lists a doubt.", "r²SCAN+rVV10": -1.0, "HSE06-D3(BJ)": -0.99, "rev-vdW-DF2": -0.69, "RPBE": 0.29, "ωB97M-V": -0.87}, {"member": "CCl₄", "note": "Its own record lists a doubt. Its path leads to CCl₃ (near the surface, with no covalent bond to it) + Cl (on 1 Hf), in a form 2.98 eV above the lowest product found in r²SCAN+rVV10. The barrier to that one wasn't calculated.", "r²SCAN+rVV10": -0.41, "HSE06-D3(BJ)": -0.25, "rev-vdW-DF2": -0.28, "RPBE": 0.67}, {"member": "CF₃I", "note": "Its own record lists a doubt. Its path leads to CF₃ (on 1 Hf and 1 O) + I (on 1 Hf), in a form 0.99 eV above the lowest product found in r²SCAN+rVV10. The barrier to that one wasn't calculated.", "r²SCAN+rVV10": 0.8, "HSE06-D3(BJ)": 1.01, "rev-vdW-DF2": 0.93, "RPBE": 1.88, "ωB97M-V": 1.18}, {"member": "CF₄", "note": "Its own record lists a doubt. Its path leads to CF₃ (on 1 O) + F (on 1 Hf), in a form 0.80 eV above the lowest product found in r²SCAN+rVV10. The barrier to that one wasn't calculated.", "r²SCAN+rVV10": 1.16, "HSE06-D3(BJ)": 1.58, "rev-vdW-DF2": 1.21, "RPBE": 1.9, "ωB97M-V": 1.39}, {"member": "CHF₃", "note": "Its own record lists a doubt. At its highest saddle the molecule is also losing an H, so that isn't the saddle of the named bond's plain splitting. Its path leads to CF₂ (near the surface, with no covalent bond to it) + F (on 1 Hf) + H (on 1 O), in a form 2.51 eV above the lowest product found in r²SCAN+rVV10. The barrier to that one wasn't calculated.", "r²SCAN+rVV10": -0.31, "HSE06-D3(BJ)": -0.12, "rev-vdW-DF2": -0.17, "RPBE": 0.44, "ωB97M-V": -0.27}, {"member": "CH₂F₂", "note": "Its own record lists a doubt.", "r²SCAN+rVV10": -0.3, "HSE06-D3(BJ)": -0.03, "rev-vdW-DF2": -0.14, "RPBE": 0.63, "ωB97M-V": -0.19}, {"member": "CH₃Cl", "note": "Its own record lists a doubt. At the saddle O82–C94 is 2.10 Å and the angle O82–C94–Cl98 is 154°, so O82 attacks from behind the bond. ", "r²SCAN+rVV10": -0.2, "HSE06-D3(BJ)": -0.06, "rev-vdW-DF2": -0.03, "RPBE": 0.87, "ωB97M-V": -0.06}, {"member": "CH₃F", "note": "Its own record lists a doubt. At the saddle O82–C94 is 2.16 Å and the angle O82–C94–F98 is 148°, so O82 attacks from behind the bond. ", "r²SCAN+rVV10": -0.24, "HSE06-D3(BJ)": 0.03, "rev-vdW-DF2": -0.07, "RPBE": 0.75, "ωB97M-V": -0.13}, {"member": "COF₂", "note": "A path with no barrier was found."}, {"member": "ClF₃", "note": "A path with no barrier was found."}, {"member": "Cl₂", "note": "Its own record lists a doubt.", "r²SCAN+rVV10": -0.77, "HSE06-D3(BJ)": -0.66, "rev-vdW-DF2": -0.64, "RPBE": 0.07, "ωB97M-V": -0.64}, {"member": "F₂", "note": "A path with no barrier was found."}, {"member": "NF₃", "note": "Its own record lists a doubt.", "r²SCAN+rVV10": -0.55, "HSE06-D3(BJ)": -0.11, "rev-vdW-DF2": -0.42, "RPBE": 0.24, "ωB97M-V": -0.25}, {"member": "PF₃", "note": "Its own record lists a doubt. Its path leads to F (on 1 Hf) + PF₂ (on 1 O), in a form 0.90 eV above the lowest product found in r²SCAN+rVV10. The barrier to that one wasn't calculated.", "r²SCAN+rVV10": -0.76, "HSE06-D3(BJ)": -0.64, "rev-vdW-DF2": -0.53, "RPBE": 0.32, "ωB97M-V": -0.73}, {"member": "SF₄", "note": "A path with no barrier was found."}, {"member": "SF₆", "note": "Its own record lists a doubt. Its path leads to F (on 1 Hf) + SF₅ (on 1 Hf and 1 O), in a form 0.97 eV above the lowest product found in r²SCAN+rVV10. The barrier to that one wasn't calculated.", "r²SCAN+rVV10": 0.83, "HSE06-D3(BJ)": 1.25, "rev-vdW-DF2": 0.68, "RPBE": 0.99}, {"member": "SOCl₂", "note": "Its own record lists a doubt. Its path leads to Cl (on 1 Hf) + SOCl (on 1 Hf and 1 O), in a form 0.87 eV above the lowest product found in r²SCAN+rVV10. The barrier to that one wasn't calculated.", "r²SCAN+rVV10": -1.08, "HSE06-D3(BJ)": -1.08, "rev-vdW-DF2": -0.86, "RPBE": 0.13, "ωB97M-V": -0.99}], "agreement": {"margin": 0.03, "all methods but RPBE": {"on_each_member's_sign": {"agree": 10, "disagree": 0, "too_close_to_tell": 3}, "on_each_pair's_order": {"agree": 71, "disagree": 4, "too_close_to_tell": 3}}, "all methods": {"on_each_member's_sign": {"agree": 3, "disagree": 10}, "on_each_pair's_order": {"agree": 63, "disagree": 10, "too_close_to_tell": 5}}, "HSE06-D3(BJ) against r²SCAN+rVV10": {"on_each_member's_sign": {"agree": 11, "disagree": 0, "too_close_to_tell": 2}, "on_each_pair's_order": {"agree": 71, "disagree": 2, "too_close_to_tell": 5}, "mean_difference": 0.212, "mean_absolute_difference_as_percent_of_the_mean_size": 32.8, "mean_absolute_difference_in_changes_between_members_as_percent_of_their_mean_size": 21.4}, "rev-vdW-DF2 against r²SCAN+rVV10": {"on_each_member's_sign": {"agree": 12, "disagree": 0, "too_close_to_tell": 1}, "on_each_pair's_order": {"agree": 75, "disagree": 0, "too_close_to_tell": 3}, "mean_difference": 0.14, "mean_absolute_difference_as_percent_of_the_mean_size": 25.2, "mean_absolute_difference_in_changes_between_members_as_percent_of_their_mean_size": 13.6}, "ωB97M-V against r²SCAN+rVV10": {"on_each_member's_sign": {"agree": 11, "disagree": 0}, "on_each_pair's_order": {"agree": 52, "disagree": 0, "too_close_to_tell": 3}, "mean_difference": 0.154, "mean_absolute_difference_as_percent_of_the_mean_size": 23.6, "mean_absolute_difference_in_changes_between_members_as_percent_of_their_mean_size": 15.4}, "RPBE against r²SCAN+rVV10": {"on_each_member's_sign": {"agree": 3, "disagree": 10}, "on_each_pair's_order": {"agree": 67, "disagree": 6, "too_close_to_tell": 5}, "mean_difference": 0.924, "mean_absolute_difference_as_percent_of_the_mean_size": 142.8, "mean_absolute_difference_in_changes_between_members_as_percent_of_their_mean_size": 38.2}}}, {"quantity": "the reaction energy, in eV", "methods_and_checks": ["Plane-wave PAW DFT on slabs in the DFT code, with no zero-point terms. A learned potential proposed the structures, r²SCAN+rVV10 converged them, and any other method is a single point on those. This sort of step hasn't been checked against measurements. Where 17 saddles from the same search were set against experiments, mostly for small molecules on silicon and metals, r²SCAN+rVV10's energy from the gas was off by 0.38 eV on average (70% of their mean size), and too low in 16. RPBE has no dispersion term, so can put a state that dispersion binds, as it does a large adsorbed molecule, far too high. The methods' agreement is therefore also counted without it. A member's note names its product. In a plain one just one of the gas's bonds has parted, no halogen has taken the site of one of the surface's anions, and no two of those have bonded. A product that has reacted further can lie far lower, and so doesn't compare with plain ones."], "members": [{"member": "Br₂", "note": "Its own record lists a doubt. Its path ends as Br (on 1 Hf and 1 O) + Br (on 1 Hf). It's to the lowest product found, which is at another bond or site than the path. The path's own is -1.20 eV in r²SCAN+rVV10. The lowest product found is Br (on 1 Hf) + Br (on 1 O).", "r²SCAN+rVV10": -1.63, "HSE06-D3(BJ)": -1.72, "rev-vdW-DF2": -1.3, "RPBE": -0.42, "ωB97M-V": -1.67}, {"member": "CCl₄", "note": "Its own record lists a doubt. Its path ends as CCl₃ (near the surface, with no covalent bond to it) + Cl (on 1 Hf), where the CCl₃ is held as a cation, with a Bader charge of +0.6. It's to the lowest product found, which is at another bond or site than the path. The path's own is -0.49 eV in r²SCAN+rVV10. The lowest product also has O51–Hf84 and O72–Hf79 formed, and Hf55–O66 and Hf79–O81 parted, which its energy includes. The lowest product found with no other bond of the gas parted is CCl₃ (on 1 Hf and 1 O) + Cl (on 2 Hf). At another site the product's fragments didn't hold, but parted further as DFT relaxed them, for a reaction energy of -3.65 eV in r²SCAN+rVV10.", "r²SCAN+rVV10": -3.47, "HSE06-D3(BJ)": -3.57, "rev-vdW-DF2": -3.01, "RPBE": -1.89}, {"member": "CF₃I", "note": "Its own record lists a doubt. Its path ends as CF₃ (on 1 Hf and 1 O) + I (on 1 Hf). It's to the lowest product found, which is at another bond or site than the path. The path's own is -2.23 eV in r²SCAN+rVV10. The lowest product also has O51–Hf84 and O72–Hf79 formed, and Hf55–O66 and Hf79–O81 parted, which its energy includes. The lowest product found with no other bond of the gas parted is CF₃ (on 1 O) + I (on 2 Hf). At another site the product's fragments didn't hold, but parted further as DFT relaxed them, for a reaction energy of -3.61 eV in r²SCAN+rVV10.", "r²SCAN+rVV10": -3.22, "HSE06-D3(BJ)": -3.42, "rev-vdW-DF2": -2.75, "RPBE": -1.99, "ωB97M-V": -3.33}, {"member": "CF₄", "note": "Its own record lists a doubt. Its path ends as CF₃ (on 1 O) + F (on 1 Hf). It's to the lowest product found, which is at another bond or site than the path. The path's own is -2.18 eV in r²SCAN+rVV10. The lowest product found with no other bond of the gas parted is another form of CF₃ (on 1 O) + F (on 1 Hf). At another site the product's fragments didn't hold, but parted further as DFT relaxed them, for a reaction energy of -3.27 eV in r²SCAN+rVV10.", "r²SCAN+rVV10": -2.98, "HSE06-D3(BJ)": -2.88, "rev-vdW-DF2": -2.66, "RPBE": -1.9, "ωB97M-V": -3.03}, {"member": "CHF₃", "note": "Its own record lists a doubt. At its highest saddle the molecule is also losing an H, so that isn't the saddle of the named bond's plain splitting. Its path ends as CF₂ (near the surface, with no covalent bond to it) + F (on 1 Hf) + H (on 1 O). It's to the lowest product found, which is at another bond or site than the path. The path's own is -0.56 eV in r²SCAN+rVV10. The lowest product found with no other bond of the gas parted is CHF₂ (on 1 Hf and 1 O) + F (on 1 Hf).", "r²SCAN+rVV10": -3.07, "HSE06-D3(BJ)": -2.97, "rev-vdW-DF2": -2.75, "RPBE": -2.02, "ωB97M-V": -3.11}, {"member": "CH₂F₂", "note": "Its own record lists a doubt. Its path ends as CH₂F (on 1 Hf and 1 O) + F (on 1 Hf). At another site the product's fragments didn't hold, but parted further as DFT relaxed them, for a reaction energy of -3.36 eV in r²SCAN+rVV10.", "r²SCAN+rVV10": -3.06, "HSE06-D3(BJ)": -2.96, "rev-vdW-DF2": -2.74, "RPBE": -2.0, "ωB97M-V": -3.1}, {"member": "CH₃Cl", "note": "Its own record lists a doubt. Its path ends as CH₃ (on 1 O) + Cl (on 1 Hf).", "r²SCAN+rVV10": -2.53, "HSE06-D3(BJ)": -2.61, "rev-vdW-DF2": -2.23, "RPBE": -1.4, "ωB97M-V": -2.62}, {"member": "CH₃F", "note": "Its own record lists a doubt. Its path ends as CH₃ (on 1 O) + F (on 1 Hf).", "r²SCAN+rVV10": -2.93, "HSE06-D3(BJ)": -2.9, "rev-vdW-DF2": -2.66, "RPBE": -1.97, "ωB97M-V": -2.97}, {"member": "COF₂", "note": "Its own record lists a doubt. Its path ends as COF (on 1 Hf and 1 O) + F (on 2 Hf), with the surface's O72–Hf79 formed, and Hf55–O72 and O72–Hf74 parted, where F96 has taken O72's site. It's to the lowest product found, which is at another bond or site than the path. The path's own is -2.99 eV in r²SCAN+rVV10. The lowest product also has Hf64–O82 parted, which its energy includes. The lowest product found with no other bond of the gas parted, no halogen in an anion's site and no new bond between anions is COF (on 1 Hf and 1 O) + F (on 1 Hf).", "r²SCAN+rVV10": -3.92, "HSE06-D3(BJ)": -3.84, "rev-vdW-DF2": -3.5, "RPBE": -2.65, "ωB97M-V": -3.94}, {"member": "ClF₃", "note": "Its own record lists a doubt. Its path ends as ClF (near the surface, with no covalent bond to it) + F (on 1 Hf) + F (on 1 O). It's to the lowest product found, which is at another bond or site than the path. The path's own is -2.34 eV in r²SCAN+rVV10. The lowest product found with no other bond of the gas parted is ClF₂ (on 1 Hf and 1 O) + F (on 1 Hf).", "r²SCAN+rVV10": -4.06, "HSE06-D3(BJ)": -3.96, "rev-vdW-DF2": -3.59, "RPBE": -2.71, "ωB97M-V": -4.11}, {"member": "Cl₂", "note": "Its own record lists a doubt. Its path ends as Cl (on 1 Hf and 1 O) + Cl (on 1 Hf). It's to the lowest product found, which is at another bond or site than the path. The path's own is -1.59 eV in r²SCAN+rVV10. The lowest product found is Cl (on 1 Hf) + Cl (on 1 O).", "r²SCAN+rVV10": -1.99, "HSE06-D3(BJ)": -2.02, "rev-vdW-DF2": -1.66, "RPBE": -0.87, "ωB97M-V": -2.0}, {"member": "F₂", "note": "Its own record lists a doubt. Its path ends as 2 F (together on 1 Hf), with the surface's Hf24–O81 and O51–O81 formed, and O81–Hf84 parted. It's to the lowest product found, which is at another bond or site than the path. The lowest product found with no halogen in an anion's site and no new bond between anions is 2 F (each on 1 Hf), which leaves two unpaired electrons on the surface's anions. DFT also met a lower product, in which F94 has taken O72's site and the surface's O72 and O81 have bonded, for a reaction energy of -5.45 eV in r²SCAN+rVV10.", "r²SCAN+rVV10": -4.82, "HSE06-D3(BJ)": -4.36, "rev-vdW-DF2": -4.28, "RPBE": -3.73}, {"member": "NF₃", "note": "Its own record lists a doubt. Its path ends as 2 F (each on 1 Hf) + NF (on 1 O), with the surface's Hf64–O82 parted. That has reacted further, for -5.05 eV in r²SCAN+rVV10, and the value is to the lowest product found that hasn't. The lowest product found with no other bond of the gas parted is F (on 1 Hf) + NF₂ (on 1 O).", "r²SCAN+rVV10": -3.29, "HSE06-D3(BJ)": -3.2, "rev-vdW-DF2": -2.97, "RPBE": -2.22, "ωB97M-V": -3.31}, {"member": "PF₃", "note": "Its own record lists a doubt. Its path ends as F (on 1 Hf) + PF₂ (on 1 O). It's to the lowest product found, which is at another bond or site than the path. The path's own is -2.16 eV in r²SCAN+rVV10. The lowest product found with no other bond of the gas parted is F (on 1 Hf) + PF₂ (on 1 Hf and 1 O).", "r²SCAN+rVV10": -3.06, "HSE06-D3(BJ)": -3.01, "rev-vdW-DF2": -2.67, "RPBE": -1.69, "ωB97M-V": -3.11}, {"member": "SF₄", "note": "Its own record lists a doubt. Its path ends as 2 F (each on 1 Hf) + SF₂ (on 1 O), with the surface's O51–Hf74 formed, and Hf24–O51 and Hf55–O72 parted. That has reacted further, for -3.60 eV in r²SCAN+rVV10, and the value is to the lowest product found that hasn't. The lowest product found with no other bond of the gas parted is F (on 1 Hf) + SF₃ (on 1 Hf and 1 O).", "r²SCAN+rVV10": -3.17, "HSE06-D3(BJ)": -3.01, "rev-vdW-DF2": -2.78, "RPBE": -1.74, "ωB97M-V": -3.13}, {"member": "SF₆", "note": "Its own record lists a doubt. Its path ends as F (on 1 Hf) + SF₅ (on 1 Hf and 1 O). It's to the lowest product found, which is at another bond or site than the path. The path's own is -2.06 eV in r²SCAN+rVV10. The lowest product found with no other bond of the gas parted is another form of F (on 1 Hf) + SF₅ (on 1 Hf and 1 O).", "r²SCAN+rVV10": -3.03, "HSE06-D3(BJ)": -2.96, "rev-vdW-DF2": -2.67, "RPBE": -1.7}, {"member": "SOCl₂", "note": "Its own record lists a doubt. Its path ends as Cl (on 1 Hf) + SOCl (on 1 Hf and 1 O), with the surface's O72–Hf79 formed, and Hf74–O82 parted. It's to the lowest product found, which is at another bond or site than the path. The path's own is -2.88 eV in r²SCAN+rVV10. The lowest product also has Hf64–O82 parted, which its energy includes. The lowest product found with no other bond of the gas parted is another form of Cl (on 1 Hf) + SOCl (on 1 Hf and 1 O).", "r²SCAN+rVV10": -3.75, "HSE06-D3(BJ)": -3.96, "rev-vdW-DF2": -3.17, "RPBE": -1.96, "ωB97M-V": -4.01}], "agreement": {"margin": 0.03, "all methods but RPBE": {"on_each_member's_sign": {"agree": 17, "disagree": 0}, "on_each_pair's_order": {"agree": 116, "disagree": 4, "too_close_to_tell": 16}}, "all methods": {"on_each_member's_sign": {"agree": 17, "disagree": 0}, "on_each_pair's_order": {"agree": 101, "disagree": 21, "too_close_to_tell": 14}}, "HSE06-D3(BJ) against r²SCAN+rVV10": {"on_each_member's_sign": {"agree": 17, "disagree": 0}, "on_each_pair's_order": {"agree": 125, "disagree": 2, "too_close_to_tell": 9}, "mean_difference": 0.0371, "mean_absolute_difference_as_percent_of_the_mean_size": 3.8, "mean_absolute_difference_in_changes_between_members_as_percent_of_their_mean_size": 20.3}, "rev-vdW-DF2 against r²SCAN+rVV10": {"on_each_member's_sign": {"agree": 17, "disagree": 0}, "on_each_pair's_order": {"agree": 122, "disagree": 0, "too_close_to_tell": 14}, "mean_difference": 0.388, "mean_absolute_difference_as_percent_of_the_mean_size": 12.2, "mean_absolute_difference_in_changes_between_members_as_percent_of_their_mean_size": 12.3}, "ωB97M-V against r²SCAN+rVV10": {"on_each_member's_sign": {"agree": 14, "disagree": 0}, "on_each_pair's_order": {"agree": 83, "disagree": 1, "too_close_to_tell": 7}, "mean_difference": -0.0557, "mean_absolute_difference_as_percent_of_the_mean_size": 2.0, "mean_absolute_difference_in_changes_between_members_as_percent_of_their_mean_size": 8.7}, "RPBE against r²SCAN+rVV10": {"on_each_member's_sign": {"agree": 17, "disagree": 0}, "on_each_pair's_order": {"agree": 107, "disagree": 17, "too_close_to_tell": 12}, "mean_difference": 1.24, "mean_absolute_difference_as_percent_of_the_mean_size": 39.1, "mean_absolute_difference_in_changes_between_members_as_percent_of_their_mean_size": 29.3}}}, {"quantity": "the adsorption energy, in eV", "methods_and_checks": ["Plane-wave PAW DFT on slabs in the DFT code, with no zero-point terms. A learned potential proposed the structures, r²SCAN+rVV10 converged them, and any other method is a single point on those. This sort of step hasn't been checked against measurements. Where 17 saddles from the same search were set against experiments, mostly for small molecules on silicon and metals, r²SCAN+rVV10's energy from the gas was off by 0.38 eV on average (70% of their mean size), and too low in 16. RPBE has no dispersion term, so can put a state that dispersion binds, as it does a large adsorbed molecule, far too high. The methods' agreement is therefore also counted without it."], "members": [{"member": "CCl₄", "note": "Its own record lists a doubt.", "r²SCAN+rVV10": -0.9, "HSE06-D3(BJ)": -0.97, "rev-vdW-DF2": -0.73, "RPBE": 0.28}, {"member": "CF₃I", "note": "Its own record lists a doubt.", "r²SCAN+rVV10": -0.94, "HSE06-D3(BJ)": -0.98, "rev-vdW-DF2": -0.77, "RPBE": -0.02, "ωB97M-V": -0.92}, {"member": "CF₄", "note": "Its own record lists a doubt.", "r²SCAN+rVV10": -0.5, "HSE06-D3(BJ)": -0.34, "rev-vdW-DF2": -0.3, "RPBE": 0.27, "ωB97M-V": -0.48}, {"member": "CHF₃", "note": "Its own record lists a doubt. At its highest saddle the molecule is also losing an H, so that isn't the saddle of the named bond's plain splitting.", "r²SCAN+rVV10": -0.88, "HSE06-D3(BJ)": -0.76, "rev-vdW-DF2": -0.7, "RPBE": -0.16, "ωB97M-V": -0.89}, {"member": "CH₂F₂", "note": "Its own record lists a doubt.", "r²SCAN+rVV10": -0.96, "HSE06-D3(BJ)": -0.85, "rev-vdW-DF2": -0.79, "RPBE": -0.25, "ωB97M-V": -0.98}, {"member": "CH₃Cl", "note": "Its own record lists a doubt.", "r²SCAN+rVV10": -1.08, "HSE06-D3(BJ)": -1.07, "rev-vdW-DF2": -0.93, "RPBE": -0.31, "ωB97M-V": -1.07}, {"member": "CH₃F", "note": "Its own record lists a doubt.", "r²SCAN+rVV10": -1.03, "HSE06-D3(BJ)": -0.92, "rev-vdW-DF2": -0.86, "RPBE": -0.33, "ωB97M-V": -1.05}, {"member": "COF₂", "note": "Its own record lists a doubt.", "r²SCAN+rVV10": -1.18, "HSE06-D3(BJ)": -1.0, "rev-vdW-DF2": -0.91, "RPBE": -0.08, "ωB97M-V": -1.18}, {"member": "Cl₂", "note": "Its own record lists a doubt.", "r²SCAN+rVV10": -0.83, "HSE06-D3(BJ)": -0.74, "rev-vdW-DF2": -0.72, "RPBE": -0.16, "ωB97M-V": -0.62}, {"member": "NF₃", "note": "Its own record lists a doubt.", "r²SCAN+rVV10": -0.6, "HSE06-D3(BJ)": -0.47, "rev-vdW-DF2": -0.41, "RPBE": 0.15, "ωB97M-V": -0.58}, {"member": "PF₃", "note": "Its own record lists a doubt.", "r²SCAN+rVV10": -0.87, "HSE06-D3(BJ)": -0.81, "rev-vdW-DF2": -0.69, "RPBE": -0.03, "ωB97M-V": -0.87}, {"member": "SF₆", "note": "Its own record lists a doubt.", "r²SCAN+rVV10": -0.57, "HSE06-D3(BJ)": -0.45, "rev-vdW-DF2": -0.35, "RPBE": 0.36}, {"member": "SOCl₂", "note": "Its own record lists a doubt.", "r²SCAN+rVV10": -1.41, "HSE06-D3(BJ)": -1.46, "rev-vdW-DF2": -1.23, "RPBE": -0.36, "ωB97M-V": -1.44}], "agreement": {"margin": 0.03, "all methods but RPBE": {"on_each_member's_sign": {"agree": 13, "disagree": 0}, "on_each_pair's_order": {"agree": 61, "disagree": 5, "too_close_to_tell": 12}}, "all methods": {"on_each_member's_sign": {"agree": 7, "disagree": 4, "too_close_to_tell": 2}, "on_each_pair's_order": {"agree": 51, "disagree": 18, "too_close_to_tell": 9}}, "HSE06-D3(BJ) against r²SCAN+rVV10": {"on_each_member's_sign": {"agree": 13, "disagree": 0}, "on_each_pair's_order": {"agree": 65, "disagree": 4, "too_close_to_tell": 9}, "mean_difference": 0.0715, "mean_absolute_difference_as_percent_of_the_mean_size": 10.6, "mean_absolute_difference_in_changes_between_members_as_percent_of_their_mean_size": 32.8}, "rev-vdW-DF2 against r²SCAN+rVV10": {"on_each_member's_sign": {"agree": 13, "disagree": 0}, "on_each_pair's_order": {"agree": 69, "disagree": 0, "too_close_to_tell": 9}, "mean_difference": 0.182, "mean_absolute_difference_as_percent_of_the_mean_size": 20.1, "mean_absolute_difference_in_changes_between_members_as_percent_of_their_mean_size": 13.5}, "ωB97M-V against r²SCAN+rVV10": {"on_each_member's_sign": {"agree": 11, "disagree": 0}, "on_each_pair's_order": {"agree": 51, "disagree": 0, "too_close_to_tell": 4}, "mean_difference": 0.0182, "mean_absolute_difference_as_percent_of_the_mean_size": 3.5, "mean_absolute_difference_in_changes_between_members_as_percent_of_their_mean_size": 19.3}, "RPBE against r²SCAN+rVV10": {"on_each_member's_sign": {"agree": 7, "disagree": 4, "too_close_to_tell": 2}, "on_each_pair's_order": {"agree": 57, "disagree": 11, "too_close_to_tell": 10}, "mean_difference": 0.855, "mean_absolute_difference_as_percent_of_the_mean_size": 94.6, "mean_absolute_difference_in_changes_between_members_as_percent_of_their_mean_size": 66.2}}}]}